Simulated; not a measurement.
{"material": "Mg₃La on Si(001)", "family": "metallic compounds on silicon and germanium", "design": {"semiconductor": "Si", "face": "(001)", "contact": "Mg3La"}, "name": "Mg₃La on Si(001)", "semiconductor": "Si", "semiconductor_face": "(001)", "contact": "Mg3La", "contact_structure": "relaxed from COD 1539226", "contact_space_group": "Fm-3m", "spin": "none, so any magnetic order is left out", "terminating_element": null, "segregated_element": null, "method": "Periodic cells of alternating semiconductor and contact, each with two interfaces and its own orientation of the contact, which takes the strain. The learned potential PET-MAD chose each cell's endings and arrangement. Our DFT code then relaxed all but the semiconductor's middle in r²SCAN (PAW, 480 eV). A barrier joins r²SCAN's Fermi level to the bulk's HSE06 band edges through the electrostatic potential in that middle, with spin–orbit coupling in the valence edge. It and the interface energy are means of the cell's two interfaces. The interface energy is against the bulk semiconductor and the strained contact, whose strain energy is the learned potential's, at the chemical potentials given, which are in the middle of any range that is left free, and against the pure element for any added atoms. That with no reservoir has each cell at the potentials that favour it least, of those that the two crystals allow. A relaxation has settled once its forces are under 0.12 eV/Å and the next step promises under 0.03 eV, or once they are under 0.35 eV/Å and two steps have gained under 0.03 eV.", "check_against_measurements": {"summary": "This method failed its comparison with measurements on such contacts. Against published barriers of 12 compound contacts on Si and Ge, half of them sputtered nitrides and most with one reading, it was 0.30 eV off (root mean square). The difference between two contacts was 0.36 eV off, which is worse than the 0.26 eV of predicting none, and had the right sign in only 7 of 18 pairs that differ by 0.2 eV or more. Three of the nitrides, including the worst miss, had an amorphous layer at the interface, which the calculation lacks, but it fails without them too. SiGe and interface energies are unchecked. So these values are this method's, and aren't known to be a real contact's.", "properties": {}}, "notes": ["every interface is clean and at 0 K; the search lets the outer 3 to 4 Å of each crystal mix, which for a reactive metal can take up most or all of the contact, as that may be only 11 Å thick", "the search is short and can miss the lowest arrangement, and the barriers have no image lowering or band bending", "the k-mesh is shifted to leave out the zone's centre, so states at a band's very edge aren't sampled; a negative barrier means that the Fermi level lies in the band, and its size is rough", "VASP supplied the band edges' small steps from the k-mesh to the true extrema, and the spin–orbit shift"], "caution": "Some of these results are doubtful; see the notes after them.", "electron_barrier_eV": 0.19, "hole_barrier_eV": 0.93, "hse06_band_gap_eV": 1.12, "interface_energy_J_per_m2": 0.06, "interface_energy_with_no_reservoir_J_per_m2": 0.16, "values_are": "means over the cells", "cells_without_a_result": 0, "barrier_standard_error_eV": 0.1, "barrier_standard_error_is": "from the 0.14 eV by which such a contact's cells usually scatter", "chemical_potentials_against_the_elements_eV": {"Si": 0.0, "Mg": -0.1, "La": -0.31}, "cells": [{"contact_face": "(111)", "contact_strains_percent": [2.6, -1.3], "area_angstrom2": 74.0, "formula": "La14Mg29Si77", "electron_barrier_eV": 0.16, "hole_barrier_eV": 0.96, "interface_energy_J_per_m2": 0.07, "k_mesh": [6, 2, 1], "largest_force_eV_per_angstrom": 0.199, "relaxation_settled": true, "thickest_mixed_layer_angstrom": 2.5, "contact_atoms": 43, "contact_atoms_over_3.6_angstrom_from_the_semiconductors": 24, "structure_from_the_learned_potential": {"lattice_angstrom": [[3.846, 3.846, 0.0], [-11.539, 7.693, 0.0], [1.286, -3.493, 36.23]], "species": ["Mg", "Mg", "Mg", "Mg", "Mg", "Mg", "Mg", "La", "La", "Si", "La", "Si", "La", "Mg", "Si", "Si", "Si", "Si", "Si", "Si", "Si", "Si", "Si", "Si", "Si", "Si", "Si", "Si", "Si", "Si", "Si", "Si", "Si", "Si", "Si", "Si", "Si", "Si", "Si", "Si", "Si", "Si", "Si", "Si", "Si", "Si", "Si", "Si", "Si", "Si", "Si", "Si", "Si", "Si", "Si", "Si", "Si", "Si", "Si", "Si", "Si", "Si", "Si", "Si", "Si", "Si", "Si", "Si", "Si", "Si", "Si", "Si", "Si", "Si", "Si", "Si", "Si", "Si", "Si", "Si", "Si", "Si", "Si", "Si", "La", "Si", "La", "Si", "La", "La", "Si", "Si", "Mg", "Si", "Mg", "Mg", "Mg", "Mg", "Mg", "Mg", "Mg", "Mg", "La", "La", "La", "Mg", "Mg", "Mg", "Mg", "Mg", "Mg", "Mg", "Mg", "Mg", "La", "La", "La", "Mg", "Mg", "Mg"], "cartesian_positions_angstrom": [[-4.705, 7.547, -13.998], [-10.102, 8.762, -14.065], [-3.592, 2.316, -13.907], [-6.914, 9.306, -12.875], [-0.83, 3.293, -12.721], [-5.762, 5.089, -12.682], [-2.313, 5.957, -12.225], [2.357, 3.851, -11.765], [-8.81, 7.339, -10.947], [0.311, 1.906, -10.386], [-4.515, 7.632, -10.357], [-7.328, 9.675, -10.166], [-3.952, 3.798, -10.126], [-0.229, 4.443, -9.842], [-1.729, 1.866, -9.025], [-6.219, 5.735, -8.971], [-2.208, 5.85, -8.907], [-9.368, 9.689, -8.89], [-5.644, 9.618, -8.532], [-2.03, 7.737, -7.508], [-1.953, 3.84, -7.553], [2.016, 3.895, -7.495], [-9.551, 7.796, -7.44], [-5.811, 7.563, -7.435], [3.89, 3.865, -6.105], [-3.886, 7.665, -6.092], [-7.683, 7.702, -6.068], [0.014, 3.853, -6.174], [-3.885, 3.841, -6.164], [0.0, 1.923, -4.76], [-7.693, 5.77, -4.76], [-7.693, 9.616, -4.76], [0.0, 5.77, -4.76], [-3.846, 5.77, -4.76], [-5.77, 9.616, -3.4], [-1.923, 5.77, -3.4], [-5.77, 5.77, -3.4], [1.923, 1.923, -3.4], [-1.923, 1.923, -3.4], [-9.616, 7.693, -2.04], [-1.923, 7.693, -2.04], [-5.77, 7.693, -2.04], [1.923, 3.846, -2.04], [-1.923, 3.846, -2.04], [-3.846, 7.693, -0.68], [0.0, 3.846, -0.68], [-3.846, 3.846, -0.68], [-7.693, 7.693, -0.68], [3.846, 3.846, -0.68], [-7.693, 5.77, 0.68], [0.0, 5.77, 0.68], [-3.846, 5.77, 0.68], [-7.693, 9.616, 0.68], [0.0, 1.923, 0.68], [-1.923, 5.77, 2.04], [1.923, 1.923, 2.04], [-1.923, 1.923, 2.04], [-5.77, 5.77, 2.04], [-5.77, 9.616, 2.04], [-1.923, 7.693, 3.4], [1.923, 3.846, 3.4], [-1.923, 3.846, 3.4], [-5.77, 7.693, 3.4], [-9.616, 7.693, 3.4], [0.0, 3.846, 4.76], [-7.693, 7.693, 4.76], [3.846, 3.846, 4.76], [-3.846, 3.846, 4.76], [-3.846, 7.693, 4.76], [-0.004, 5.767, 6.141], [-7.708, 9.613, 6.148], [-0.016, 1.912, 6.079], [-3.825, 5.777, 6.074], [-7.679, 5.779, 6.151], [-1.956, 5.789, 7.485], [-1.895, 1.852, 7.471], [-5.687, 5.783, 7.467], [1.854, 1.935, 7.469], [-5.774, 9.63, 7.514], [-1.933, 3.79, 8.789], [-5.641, 3.871, 8.861], [1.722, 3.81, 8.863], [-5.51, 7.678, 8.877], [-9.858, 7.768, 8.87], [-7.64, 5.953, 10.0], [-3.868, 3.01, 10.209], [-7.735, 9.586, 10.141], [-0.111, 4.481, 10.305], [-3.178, 5.863, 10.641], [-1.072, 1.72, 10.94], [-5.566, 7.594, 11.404], [-9.869, 7.937, 11.334], [1.495, 2.742, 12.613], [-5.64, 9.7, 12.577], [-3.982, 3.412, 12.865], [-3.344, 8.364, 12.775], [-7.78, 7.997, 13.346], [-0.881, 4.411, 13.746], [-7.362, 11.277, 13.796], [-5.175, 6.152, 13.942], [-1.757, 1.614, 14.581], [-2.479, 6.851, 14.988], [-3.476, 3.943, 16.081], [1.49, 2.376, 15.83], [-5.008, 9.265, 15.557], [-5.746, 6.15, 16.962], [-0.49, 4.775, 16.924], [-11.048, 7.26, 17.067], [-2.7, 6.906, 18.144], [-1.457, 1.78, 18.013], [-7.913, 8.17, 18.016], [-3.611, 3.866, 19.219], [1.581, 2.637, 19.094], [-4.883, 9.057, 18.922], [-0.673, 4.754, 20.165], [-10.837, 7.358, 20.23], [-5.742, 6.106, 20.2], [-2.725, 7.004, 21.717], [-1.56, 1.729, 21.198], [-7.915, 8.264, 21.205]]}, "structure_relaxed_in_r2scan": {"lattice_angstrom": [[3.846, 3.846, 0.0], [-11.539, 7.693, 0.0], [1.321, -3.547, 36.359]], "species": ["Mg", "Mg", "Mg", "Mg", "Mg", "Mg", "Mg", "La", "La", "Si", "La", "Si", "La", "Mg", "Si", "Si", "Si", "Si", "Si", "Si", "Si", "Si", "Si", "Si", "Si", "Si", "Si", "Si", "Si", "Si", "Si", "Si", "Si", "Si", "Si", "Si", "Si", "Si", "Si", "Si", "Si", "Si", "Si", "Si", "Si", "Si", "Si", "Si", "Si", "Si", "Si", "Si", "Si", "Si", "Si", "Si", "Si", "Si", "Si", "Si", "Si", "Si", "Si", "Si", "Si", "Si", "Si", "Si", "Si", "Si", "Si", "Si", "Si", "Si", "Si", "Si", "Si", "Si", "Si", "Si", "Si", "Si", "Si", "Si", "La", "Si", "La", "Si", "La", "La", "Si", "Si", "Mg", "Si", "Mg", "Mg", "Mg", "Mg", "Mg", "Mg", "Mg", "Mg", "La", "La", "La", "Mg", "Mg", "Mg", "Mg", "Mg", "Mg", "Mg", "Mg", "Mg", "La", "La", "La", "Mg", "Mg", "Mg"], "cartesian_positions_angstrom": [[-4.713, 7.58, -14.018], [-10.135, 8.781, -14.119], [-3.638, 2.387, -13.961], [-6.963, 9.318, -12.935], [-0.842, 3.32, -12.814], [-5.761, 5.037, -12.782], [-2.309, 5.962, -12.272], [2.371, 3.887, -11.745], [-8.737, 7.24, -10.967], [0.266, 1.97, -10.399], [-4.429, 7.617, -10.296], [-7.4, 9.702, -10.212], [-3.963, 3.841, -10.142], [-0.21, 4.509, -9.905], [-1.742, 1.892, -9.009], [-6.146, 5.726, -8.932], [-2.176, 5.832, -8.867], [-9.417, 9.678, -8.916], [-5.716, 9.593, -8.589], [-2.003, 7.726, -7.472], [-1.949, 3.835, -7.537], [2.012, 3.889, -7.512], [-9.576, 7.76, -7.461], [-5.823, 7.563, -7.432], [3.879, 3.862, -6.108], [-3.89, 7.676, -6.094], [-7.703, 7.7, -6.078], [0.016, 3.851, -6.174], [-3.868, 3.835, -6.139], [0.0, 1.923, -4.76], [-7.693, 5.77, -4.76], [-7.693, 9.616, -4.76], [0.0, 5.77, -4.76], [-3.846, 5.77, -4.76], [-5.77, 9.616, -3.4], [-1.923, 5.77, -3.4], [-5.77, 5.77, -3.4], [1.923, 1.923, -3.4], [-1.923, 1.923, -3.4], [-9.616, 7.693, -2.04], [-1.923, 7.693, -2.04], [-5.77, 7.693, -2.04], [1.923, 3.846, -2.04], [-1.923, 3.846, -2.04], [-3.846, 7.693, -0.68], [0.0, 3.846, -0.68], [-3.846, 3.846, -0.68], [-7.693, 7.693, -0.68], [3.846, 3.846, -0.68], [-7.693, 5.77, 0.68], [0.0, 5.77, 0.68], [-3.846, 5.77, 0.68], [-7.693, 9.616, 0.68], [0.0, 1.923, 0.68], [-1.923, 5.77, 2.04], [1.923, 1.923, 2.04], [-1.923, 1.923, 2.04], [-5.77, 5.77, 2.04], [-5.77, 9.616, 2.04], [-1.923, 7.693, 3.4], [1.923, 3.846, 3.4], [-1.923, 3.846, 3.4], [-5.77, 7.693, 3.4], [-9.616, 7.693, 3.4], [0.0, 3.846, 4.76], [-7.693, 7.693, 4.76], [3.846, 3.846, 4.76], [-3.846, 3.846, 4.76], [-3.846, 7.693, 4.76], [0.005, 5.768, 6.127], [-7.701, 9.612, 6.161], [0.008, 1.923, 6.077], [-3.828, 5.772, 6.081], [-7.675, 5.777, 6.14], [-1.945, 5.777, 7.464], [-1.881, 1.868, 7.432], [-5.693, 5.776, 7.477], [1.861, 1.974, 7.496], [-5.752, 9.626, 7.511], [-1.904, 3.774, 8.788], [-5.693, 3.849, 8.849], [1.845, 3.881, 8.867], [-5.487, 7.649, 8.903], [-9.886, 7.779, 8.861], [-7.679, 5.937, 10.037], [-3.888, 2.983, 10.164], [-7.701, 9.558, 10.12], [-0.09, 4.436, 10.237], [-3.267, 5.85, 10.592], [-1.226, 1.722, 11.194], [-5.604, 7.553, 11.475], [-9.927, 7.955, 11.32], [1.55, 2.624, 12.653], [-5.602, 9.702, 12.563], [-4.049, 3.435, 12.84], [-3.339, 8.289, 12.783], [-7.785, 8.034, 13.414], [-0.802, 4.464, 13.79], [-7.308, 11.254, 13.862], [-5.244, 6.177, 13.982], [-1.69, 1.649, 14.67], [-2.525, 6.835, 15.04], [-3.51, 3.9, 16.093], [1.477, 2.431, 15.855], [-4.962, 9.213, 15.579], [-5.756, 6.133, 17.004], [-0.552, 4.743, 16.958], [-10.997, 7.252, 17.057], [-2.727, 6.897, 18.197], [-1.478, 1.749, 18.051], [-7.928, 8.163, 18.048], [-3.633, 3.897, 19.263], [1.535, 2.583, 19.115], [-4.9, 9.051, 18.957], [-0.644, 4.722, 20.154], [-10.906, 7.287, 20.218], [-5.8, 6.127, 20.237], [-2.71, 6.965, 21.724], [-1.553, 1.729, 21.275], [-7.997, 8.228, 21.327]]}}, {"contact_face": "(100)", "contact_strains_percent": [2.6, 2.6], "area_angstrom2": 59.2, "formula": "La10Mg26Si64", "electron_barrier_eV": 0.21, "hole_barrier_eV": 0.91, "interface_energy_J_per_m2": 0.06, "k_mesh": [4, 4, 1], "largest_force_eV_per_angstrom": 0.08, "relaxation_settled": true, "thickest_mixed_layer_angstrom": 0.0, "contact_atoms": 36, "contact_atoms_over_3.6_angstrom_from_the_semiconductors": 20, "structure_from_the_learned_potential": {"lattice_angstrom": [[7.693, 0.0, 0.0], [0.0, 7.693, 0.0], [-0.003, 1.902, 37.441]], "species": ["Mg", "Mg", "Mg", "Mg", "La", "La", "Mg", "Mg", "Si", "Si", "Si", "Si", "Si", "Si", "Si", "Si", "Si", "Si", "Si", "Si", "Si", "Si", "Si", "Si", "Si", "Si", "Si", "Si", "Si", "Si", "Si", "Si", "Si", "Si", "Si", "Si", "Si", "Si", "Si", "Si", "Si", "Si", "Si", "Si", "Si", "Si", "Si", "Si", "Si", "Si", "Si", "Si", "Si", "Si", "Si", "Si", "Si", "Si", "Si", "Si", "Si", "Si", "Si", "Si", "Si", "Si", "Si", "Si", "Si", "Si", "Si", "Si", "Mg", "Mg", "La", "La", "Mg", "Mg", "Mg", "Mg", "La", "La", "Mg", "Mg", "Mg", "Mg", "Mg", "Mg", "La", "La", "Mg", "Mg", "Mg", "Mg", "Mg", "Mg", "La", "La", "Mg", "Mg"], "cartesian_positions_angstrom": [[3.846, 1.938, -13.272], [7.696, 1.926, -13.272], [7.693, 5.785, -13.272], [3.85, 5.773, -13.272], [5.775, 3.854, -11.494], [1.929, 7.701, -11.494], [1.92, 3.855, -11.472], [5.767, 7.701, -11.472], [7.696, 5.784, -10.266], [3.849, 1.938, -10.266], [7.695, 1.927, -10.265], [3.849, 5.773, -10.265], [1.928, 1.91, -8.846], [5.774, 5.756, -8.846], [1.926, 5.79, -8.848], [5.773, 1.943, -8.848], [1.926, 3.85, -7.499], [5.771, 7.696, -7.499], [1.928, 7.695, -7.463], [5.772, 3.849, -7.463], [3.842, 3.847, -6.124], [3.855, 0.001, -6.123], [0.008, 3.847, -6.125], [-0.004, 0.001, -6.126], [3.846, 5.77, -4.76], [3.846, 1.923, -4.76], [0.0, 5.77, -4.76], [0.0, 1.923, -4.76], [5.77, 1.923, -3.4], [5.77, 5.77, -3.4], [1.923, 1.923, -3.4], [1.923, 5.77, -3.4], [5.77, 3.846, -2.04], [5.77, 7.693, -2.04], [1.923, 3.846, -2.04], [1.923, 7.693, -2.04], [0.0, 0.0, -0.68], [0.0, 3.846, -0.68], [3.846, 0.0, -0.68], [3.846, 3.846, -0.68], [0.0, 1.923, 0.68], [0.0, 5.77, 0.68], [3.846, 1.923, 0.68], [3.846, 5.77, 0.68], [1.923, 5.77, 2.04], [1.923, 1.923, 2.04], [5.77, 5.77, 2.04], [5.77, 1.923, 2.04], [1.923, 7.693, 3.4], [1.923, 3.846, 3.4], [5.77, 7.693, 3.4], [5.77, 3.846, 3.4], [3.846, 3.846, 4.76], [3.846, 0.0, 4.76], [0.0, 3.846, 4.76], [0.0, 0.0, 4.76], [3.838, 5.769, 6.124], [3.851, 1.923, 6.123], [7.698, 5.769, 6.123], [7.685, 1.923, 6.124], [1.921, 1.919, 7.46], [5.768, 5.766, 7.461], [5.768, 1.919, 7.496], [1.921, 5.765, 7.496], [1.92, 0.012, 8.842], [1.92, 3.825, 8.844], [5.766, 3.858, 8.842], [5.767, 7.672, 8.844], [3.843, 7.687, 10.257], [7.689, 3.84, 10.257], [7.688, 7.689, 10.259], [3.842, 3.843, 10.259], [5.766, 1.918, 11.46], [1.919, 5.764, 11.46], [5.766, 5.76, 11.487], [1.919, 1.913, 11.487], [3.847, 7.684, 13.261], [7.683, -0.002, 13.261], [3.836, 3.845, 13.261], [0.001, 3.838, 13.261], [5.759, 1.924, 15.079], [1.912, 5.77, 15.079], [5.764, 5.758, 15.108], [1.918, 1.912, 15.108], [7.689, 3.84, 16.908], [3.843, -0.006, 16.908], [7.685, -0.005, 16.908], [3.838, 3.842, 16.908], [1.915, 1.917, 18.716], [5.761, 5.763, 18.716], [1.917, 5.76, 18.719], [5.764, 1.914, 18.719], [3.84, 3.839, 20.522], [7.687, -0.008, 20.522], [3.842, -0.01, 20.523], [7.689, 3.837, 20.523], [5.76, 1.917, 22.352], [1.914, 5.764, 22.353], [5.768, 5.755, 22.328], [1.921, 1.908, 22.328]]}, "structure_relaxed_in_r2scan": {"lattice_angstrom": [[7.693, 0.0, 0.0], [0.0, 7.693, 0.0], [0.003, 1.919, 37.647]], "species": ["Mg", "Mg", "Mg", "Mg", "La", "La", "Mg", "Mg", "Si", "Si", "Si", "Si", "Si", "Si", "Si", "Si", "Si", "Si", "Si", "Si", "Si", "Si", "Si", "Si", "Si", "Si", "Si", "Si", "Si", "Si", "Si", "Si", "Si", "Si", "Si", "Si", "Si", "Si", "Si", "Si", "Si", "Si", "Si", "Si", "Si", "Si", "Si", "Si", "Si", "Si", "Si", "Si", "Si", "Si", "Si", "Si", "Si", "Si", "Si", "Si", "Si", "Si", "Si", "Si", "Si", "Si", "Si", "Si", "Si", "Si", "Si", "Si", "Mg", "Mg", "La", "La", "Mg", "Mg", "Mg", "Mg", "La", "La", "Mg", "Mg", "Mg", "Mg", "Mg", "Mg", "La", "La", "Mg", "Mg", "Mg", "Mg", "Mg", "Mg", "La", "La", "Mg", "Mg"], "cartesian_positions_angstrom": [[3.842, 1.926, -13.342], [7.689, 1.918, -13.342], [7.689, 5.772, -13.342], [3.843, 5.764, -13.342], [5.769, 3.845, -11.482], [1.922, 7.691, -11.482], [1.917, 3.846, -11.526], [5.763, 7.692, -11.526], [7.69, 5.77, -10.316], [3.844, 1.924, -10.316], [7.691, 1.921, -10.316], [3.844, 5.767, -10.316], [1.92, 1.907, -8.887], [5.766, 5.754, -8.886], [1.921, 5.782, -8.885], [5.767, 1.936, -8.885], [1.92, 3.844, -7.529], [5.769, 7.69, -7.529], [1.92, 7.692, -7.484], [5.771, 3.846, -7.483], [3.84, 3.846, -6.136], [3.85, -0.0, -6.135], [0.004, 3.846, -6.132], [-0.007, 0.0, -6.133], [3.846, 5.77, -4.76], [3.846, 1.923, -4.76], [0.0, 5.77, -4.76], [0.0, 1.923, -4.76], [5.77, 1.923, -3.4], [5.77, 5.77, -3.4], [1.923, 1.923, -3.4], [1.923, 5.77, -3.4], [5.77, 3.846, -2.04], [5.77, 7.693, -2.04], [1.923, 3.846, -2.04], [1.923, 7.693, -2.04], [0.0, 0.0, -0.68], [0.0, 3.846, -0.68], [3.846, 0.0, -0.68], [3.846, 3.846, -0.68], [0.0, 1.923, 0.68], [0.0, 5.77, 0.68], [3.846, 1.923, 0.68], [3.846, 5.77, 0.68], [1.923, 5.77, 2.04], [1.923, 1.923, 2.04], [5.77, 5.77, 2.04], [5.77, 1.923, 2.04], [1.923, 7.693, 3.4], [1.923, 3.846, 3.4], [5.77, 7.693, 3.4], [5.77, 3.846, 3.4], [3.846, 3.846, 4.76], [3.846, 0.0, 4.76], [0.0, 3.846, 4.76], [0.0, 0.0, 4.76], [3.841, 5.77, 6.131], [3.852, 1.923, 6.132], [7.698, 5.77, 6.132], [7.688, 1.923, 6.132], [1.923, 1.923, 7.482], [5.769, 5.77, 7.481], [5.769, 1.923, 7.527], [1.924, 5.77, 7.527], [1.923, 0.014, 8.886], [1.923, 3.832, 8.885], [5.77, 3.861, 8.886], [5.77, 7.678, 8.885], [3.847, 7.692, 10.316], [7.694, 3.846, 10.316], [7.693, 7.694, 10.316], [3.846, 3.847, 10.316], [5.768, 1.922, 11.519], [1.921, 5.769, 11.519], [5.771, 5.768, 11.479], [1.924, 1.922, 11.479], [3.846, 7.688, 13.326], [7.69, 0.001, 13.326], [3.844, 3.848, 13.326], [-0.001, 3.842, 13.327], [5.765, 1.921, 15.181], [1.918, 5.768, 15.181], [5.768, 5.766, 15.173], [1.921, 1.919, 15.173], [7.69, 3.843, 17.016], [3.844, -0.004, 17.016], [7.689, -0.003, 17.016], [3.842, 3.844, 17.016], [1.92, 1.919, 18.805], [5.766, 5.766, 18.805], [1.919, 5.765, 18.806], [5.766, 1.919, 18.806], [3.843, 3.842, 20.593], [7.69, -0.004, 20.593], [3.843, -0.006, 20.593], [7.689, 3.841, 20.593], [5.765, 1.918, 22.437], [1.918, 5.764, 22.437], [5.768, 5.763, 22.443], [1.921, 1.917, 22.443]]}}], "notes_on_the_results": {"notes": ["in 1 of its 2 cells the two crystals have mixed, so the interface isn't abrupt: the barrier there is that of the mixed layer found, and not of the contact's own crystal and face, and the interface energy includes the heat of that reaction, as far as this thin cell and short search let it go", "the search could add or remove atoms at the chemical potentials given, as if from a reservoir, and the interface energy includes what that gained; had the two crystals been their only source, with pure elements left over, the same cells would give 0.16 J/m², or less if those elements reacted in turn"]}, "run_times": ["structure search with the learned potential PET-MAD, 2 runs (100 to 120 atoms): 544 to 637 s each on 16 vCPUs (AMD EPYC).", "r²SCAN relaxation in our DFT code, 2 runs (100 to 120 atoms): 60 to 244 s each on 16 vCPUs (AMD EPYC, Intel Xeon).", "r²SCAN single point in our DFT code (120 atoms): 179 s on 16 vCPUs (AMD EPYC).", "r²SCAN single point in our DFT code (100 atoms): 47 s on 16 vCPUs (AMD EPYC)."]}